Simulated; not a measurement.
{"reaction": "AsMe2 → AsMe + Me", "what": "Loss of Me from dimethylarsenic as a radical, in the gas", "ligands": {"Me": "methyl"}, "about": "Each species is calculated as one uncharged molecule in vacuum, in its lowest form found, whatever its form in a real solid, liquid or vapour. Molecules are chosen to fill series, and some have never been made.", "series": ["Loss of Me from MMe2 as a radical, in the gas", "Loss of X from AsX2 as a radical, in the gas", "Loss of Me from AsMeₙ as a radical, in the gas"], "method": {"program": "The DFT code, in Gaussian basis sets, with all electrons and scalar relativity (X2C).", "structures": "Shapes, conformers and spins were searched with the learned potential OrbMol-v2. The lowest few of each spin were then relaxed in PBE0-D3(BJ), which also gave the harmonic vibrations. That used x2c-TZVPPall on C and H, and the energies' basis on other atoms.", "energies": "Single points on those structures, each with a search for lower electronic states, in x2c-TZVPPall (quadruple zeta from K on) with added diffuse functions, and with no counterpoise correction. Open shells are unrestricted, and so is a singlet where that lowers it. Each species has the spin that is lowest in ωB97M-V, which is the main method. ωB97M(2) is a double hybrid.", "CCSD(T)": "On restricted Hartree–Fock orbitals, in x2c-TZVPPall, plus MP2's change on going to x2c-QZVPPall with added diffuse functions. Hf to Hg instead have cc-pwCVTZ-PP and cc-pwCVQZ-PP, with core potentials. The valence is correlated, with any shells just under it, and the rest is frozen. It isn't extrapolated to a complete basis.", "thermal_terms": "An ideal gas at 1 bar, of rigid rotors with PBE0-D3(BJ)'s unscaled harmonic vibrations. The entropy of modes under about 100 cm⁻¹ is damped by Grimme's formula. Only one conformer counts, so entropies and free energies of floppy molecules are rough. All the methods share these terms, and the spin–orbit shift.", "charges_and_bond_orders": "Intrinsic charges and spin populations come from the DFT code's own form of intrinsic atomic orbitals, and bond orders are Wiberg–Mayer indices in similar orbitals.", "spin_orbit_coupling": "Only degenerate radicals' first-order lowering is counted, from their PBE0 orbitals, or for a free atom from the DFT code's built-in PBE atom."}, "check_against_measurements": "On 36 measured main-group bond enthalpies (nearly all to H, halogens or alkyls, and none of them to Ga or In), ωB97M-V is off by a mean of 10 kJ/mol (3.1%), and passes the marks that were set beforehand. Its changes between like molecules are 18% off, and 40 of the 40 clear ones have the right sign. The other methods' mean errors are PBE0-D3(BJ) 4.7% on 39, r²SCAN-D4 5.4% on 39, ωB97M(2) 3.3%, CCSD(T) 3.3% on 38. Cases that the two ωB97M functionals were probably fitted to don't count for those.", "check_of_the_search": "Of 139 random reactions that were searched again, with 2.5 times the effort and other random starts, 0 of 263 species and 2 of 32 saddles came out over 4 kJ/mol lower. The largest fall in a barrier was 41 kJ/mol (13%). The reaction enthalpies moved by a mean of 0.1 kJ/mol (0.04%). That leaves out 1 whose repeat hadn't ended.", "products_less_reactants": {"enthalpy_at_298_K_kJ_per_mol": {"ωB97M-V": 251.8, "PBE0-D3(BJ)": 250.0, "r²SCAN-D4": 236.2, "ωB97M(2)": 255.6, "CCSD(T)": 245.7}, "agreement": "The 5 values agree on its sign. They span 19 kJ/mol, or 8% of ωB97M-V's.", "its_parts_kJ_per_mol": {"ωB97M-V electronic energy": 266.4, "spin–orbit shift": 0.0, "PBE0-D3(BJ) zero-point energy": -19.2, "heating to 298 K": 4.7}, "PBE0-D3(BJ)_entropy_at_298_K_J_per_mol_K": 142, "ωB97M-V_Gibbs_energy_at_1_bar_kJ_per_mol": {"298 K": 210, "500 K": 180, "700 K": 151}, "D3(BJ)_dispersion's_part_of_PBE0's_value_kJ_per_mol": 6.2}, "the_broken_bond_in_PBE0-D3(BJ)": {"ligand": "Me", "distances_Å": {"As–C": 1.963}, "bond_order": 1.01, "relaxed_force_constant_N_per_m": 243, "ligand's_intrinsic_charge_e": -0.17, "ligand's_Bader_charge_e": -0.29, "electronic_energy_to_part_the_unrelaxed_fragments_kJ_per_mol": 295, "their_relaxation_afterwards_kJ_per_mol": {"the rest": 0, "the ligand": -31}}, "ceilings_on_the_rate": {"method": "A rough ceiling, as no path was searched: the equilibrium constant, times the rate at which the two products would rejoin if every collision of hard spheres 5 Å across did so, and at most kT/h. A barrier to rejoining, a change of spin or the need to line up makes the real rate lower, perhaps by powers of ten. It's the forward rate alone, in the high-pressure limit, so a small molecule at a reactor's pressure can be far slower, and a surface far faster. The rates aren't checked against measurements, and an error of 10 kJ/mol changes one 8-fold at 300 °C. The methods share their entropies, whose error can be tenfold too, and isn't in the spread.", "200 °C": {"log10_of_the_rate_per_s": {"ωB97M-V": -10.3, "PBE0-D3(BJ)": -10.1, "r²SCAN-D4": -8.6, "ωB97M(2)": -10.7, "CCSD(T)": -9.6}, "spread_across_methods_in_powers_of_ten": 2.1, "in_ωB97M-V": {"set_by": "the products' parting", "ΔH_kJ_per_mol": 252, "log10_of_the_prefactor_of_exp(−ΔH/RT)_per_s": 17.5}}, "300 °C": {"log10_of_the_rate_per_s": {"ωB97M-V": -5.5, "PBE0-D3(BJ)": -5.3, "r²SCAN-D4": -4.1, "ωB97M(2)": -5.8, "CCSD(T)": -4.9}, "spread_across_methods_in_powers_of_ten": 1.8, "in_ωB97M-V": {"set_by": "the products' parting", "ΔH_kJ_per_mol": 251, "log10_of_the_prefactor_of_exp(−ΔH/RT)_per_s": 17.4}}, "400 °C": {"log10_of_the_rate_per_s": {"ωB97M-V": -2.1, "PBE0-D3(BJ)": -2.0, "r²SCAN-D4": -0.9, "ωB97M(2)": -2.4, "CCSD(T)": -1.6}, "spread_across_methods_in_powers_of_ten": 1.5, "in_ωB97M-V": {"set_by": "the products' parting", "ΔH_kJ_per_mol": 251, "log10_of_the_prefactor_of_exp(−ΔH/RT)_per_s": 17.4}}}, "species": [{"species": "AsMe2", "name": "dimethylarsenic", "formula": "C2H6As", "spin": "doublet", "⟨S²⟩_in_ωB97M-V": 0.753, "starts_relaxed": {"by the learned potential": 16, "by DFT, until clearly higher": 1}, "in_PBE0-D3(BJ)": {"bonds_to_the_centre": [{"ligand": "Me", "count": 2, "distances_Å": {"As–C": 1.963}, "bond_order": 1.01, "relaxed_force_constant_N_per_m": 243, "ligand's_intrinsic_charge_e": -0.17}], "angles_degrees": {"C–As–C": [96]}, "centre's_charge_e": {"intrinsic": 0.34, "Bader": 0.58}, "centre's_intrinsic_spin_population": 0.99, "dipole_moment_D": 1.13, "highest_filled_level_eV": -5.79, "orbital_gap_eV": 3.56, "zero_point_energy_kJ_per_mol": 190.6, "entropy_at_298_K_J_per_mol_K": 309, "strongest_harmonic_infrared_bands_[cm⁻¹,km/mol]": [[589, 31], [912, 22], [1459, 19], [3046, 22], [3156, 14]], "atoms_Å": "As 0.000 0.000 0.000; C 1.621 -0.310 -1.063; H 2.457 0.257 -0.650; H 1.878 -1.371 -1.050; H 1.450 0.003 -2.092; C 0.733 -0.680 1.690; H -0.020 -0.608 2.472; H 1.035 -1.723 1.577; H 1.607 -0.094 1.979"}}, {"species": "AsMe", "name": "methylarsenic", "formula": "CH3As", "spin": "triplet", "⟨S²⟩_in_ωB97M-V": 2.004, "spins_tried": ["singlet", "triplet"], "starts_relaxed": {"by the learned potential": 34, "by DFT, until clearly higher": 6}, "in_PBE0-D3(BJ)": {"bonds_to_the_centre": [{"ligand": "Me", "count": 1, "distances_Å": {"As–C": 1.961}, "bond_order": 1.04, "relaxed_force_constant_N_per_m": 240, "ligand's_intrinsic_charge_e": -0.15}], "centre's_charge_e": {"intrinsic": 0.15, "Bader": 0.28}, "centre's_intrinsic_spin_population": 1.99, "dipole_moment_D": 1.08, "highest_filled_level_eV": -6.33, "orbital_gap_eV": 4.0, "zero_point_energy_kJ_per_mol": 93.2, "entropy_at_298_K_J_per_mol_K": 256, "strongest_harmonic_infrared_bands_[cm⁻¹,km/mol]": [[587, 19], [762, 5], [1441, 16], [3045, 6], [3138, 5]], "atoms_Å": "As 0.000 0.000 0.000; C -0.612 0.388 -1.822; H -1.683 0.593 -1.820; H -0.416 -0.466 -2.472; H -0.086 1.259 -2.215"}}, {"species": "Me", "name": "methyl radical", "formula": "CH3", "smiles": "[CH3]", "spin": "doublet", "⟨S²⟩_in_ωB97M-V": 0.753}], "run_times": ["search over shapes, conformers and spins, with the learned potential OrbMol-v2, 3 runs (4 to 9 atoms): 14 to 21 s each on 4 vCPUs (AMD EPYC, Intel Xeon).", "PBE0-D3(BJ) relaxations and vibrations, in the DFT code, 3 runs (4 to 9 atoms): 14 to 97 s each on 4 vCPUs (AMD EPYC, Intel Xeon).", "single points in four functionals, with PBE0's charges and bond orders, in the DFT code, 3 runs (4 to 9 atoms): 15 to 40 s each on 4 vCPUs (AMD EPYC).", "CCSD(T) in a triple-zeta basis, and MP2 in a quadruple-zeta one, in the DFT code (9 atoms): 69 s on 8 vCPUs (AMD EPYC).", "CCSD(T) in a triple-zeta basis, and MP2 in a quadruple-zeta one, in the DFT code, 2 runs (4 to 5 atoms): 4 to 18 s each on 4 vCPUs (AMD EPYC).", "PBE0-D3(BJ) single points of the two unrelaxed fragments, in the DFT code (5 atoms): 7 s on 4 vCPUs (AMD EPYC)."]}